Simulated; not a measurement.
{"material": "Be(0001) on CaF₂(111) (fluorite structure)", "family": "metal films on oxides and halides", "design": {"metal": "Be(0001)", "substrate": "CaF2(111)"}, "interface": "Be(0001) on CaF₂(111) (fluorite structure)", "metal_structure": "hcp", "model": "A clean film on a clean face, at 0 K. It is strained to a common cell with at least six of its atoms to a layer, and never to a smaller one or a multiple of that, even where the two lattices match, so it usually meets the face at many different sites. The work of adhesion is the work to part them, or twice the metal's surface energy if that is less. The contact angle follows from it by the Young–Dupré equation.", "method": "r²SCAN+rVV10 with PAW at 450 eV, in the DFT code. The learned potential PET-MAD searched for the face's reconstruction and the film's placing, and DFT relaxed the lowest that it found, with the ceramic's lower half held and the film's outer layers rigid. There is no dipole correction. Each material's crystal and surface energy, and an insulator's band edges, were calculated once beforehand, and aren't among this design's timed runs.", "check_against_measurements": {"summary": "The work of adhesion was compared with published wetting, mostly read at second hand (Harding 1970, Ogino 1973, Li 1992, Gladkikh 2015, and others). Nearly all is of liquid drops, whose works were divided by 0.78, the median ratio of the liquids' measured tensions to the calculated surface energies. On 46 pairs, changes were 0.73 J/m² off, against 0.84 for predicting none, but changes of substrate alone were no better than predicting none, and Fe, Co and Ni on silica came out about 1 J/m² too low. So the least change is supported only for a change of metal. A single contact angle, fitted to all pairs, does better, at 0.60. Pairs that reacted in the laboratory were left out, though some are allowed here, such as Ti on MgO. The angle was not scored, and the height and the barrier are unchecked. Three pairs that were found later, on Y₂O₃ and BaTiO₃, were missed by 0.4 to 0.6 J/m², and leave those figures nearly as they are. Only 16 of the listed crystals were compared, so the rest are unchecked, as are films of Sb, Bi and compounds.", "properties": {"work of adhesion": {"bar": "missed, with an error in a change of 0.73 J/m² where at most 0.45 was allowed, and 73% of signs right where 80% were needed", "least_change_taken_as_resolved": "0.8 J/m²"}}, "failed": {"a work of adhesion's change between two substrates": "an error in a change of 0.68 J/m², against a bar of 0.45 and 0.60 for predicting no change"}}, "known_limit": "The work to part is the strained film's, while the metal's surface energy is the unstrained one. The contact angle, the cap on the work of adhesion and any interface energy therefore mix the two, and may be biased where the strain changes the film's area by over 5%, as it does in this cell. The size of that bias wasn't calculated.", "work_of_adhesion_J_per_m2": 0.38, "work_to_part_J_per_m2": 0.38, "work_to_part_before_sides_relax_J_per_m2": 0.92, "work_to_part_by_PET_MAD_J_per_m2": 0.3, "given_back_as_sides_relax_J_per_m2": {"film": 0.33, "ceramic": 0.2}, "contact_angle_degrees": 144, "metal_surface_energy_J_per_m2": 1.99, "ceramic_surface_energy_mean_of_both_faces_J_per_m2": 0.6, "first_layer_above_highest_ceramic_atom_angstrom": 2.14, "first_layer_to_nearest_ceramic_atom": {"Be–F": {"least_angstrom": 1.63, "mean_angstrom": 2.86, "film_atoms": 19, "film_atoms_near_the_least": 3, "near_means_within_angstrom": 0.35}, "Be–Ca": {"least_angstrom": 3.31, "mean_angstrom": 3.54, "film_atoms": 19, "film_atoms_near_the_least": 15, "near_means_within_angstrom": 0.35}}, "in_the_top_angstrom_of_a_cell_of_the_bare_face": "1 F and 1 Ca", "area_angstrom2": 88.9, "film_principal_strains": [0.0286, 0.0286], "angle_as_laid_between_film_shortest_in_plane_bond_and_face_shortest_repeat_degrees": 17.5, "k_mesh": [3, 3, 1], "electron_barrier_with_HSE06_edges_eV": 3.97, "ceramic_HSE06_gap_on_its_mesh_eV": 9.53, "barrier_range_over_the_middle_atoms_eV": 0.38, "barrier_definition": "The bulk's HSE06 conduction edge, lined up on the electrostatic potential at the slab's middle atoms, less the slab's r²SCAN+rVV10 Fermi level. The range is the span of those atoms' line-ups. That span is between single sites of a thin, relaxed slab, and isn't the mean's error. In 173 test designs the innermost atoms alone moved the mean by at most about 0.25 eV.", "bulk_HSE06_and_r2SCAN_edges_seconds_on_16_CPUs": 4, "structure_relaxed_by_PET_MAD": {"cell_angstrom": [[-9.574, 3.317, 0.0], [-7.66, -6.633, 0.0], [0.0, 0.0, 26.81]], "elements": ["F", "F", "F", "F", "F", "F", "F", "Ca", "Ca", "Ca", "Ca", "Ca", "Ca", "Ca", "F", "F", "F", "F", "F", "F", "F", "F", "F", "F", "F", "F", "F", "F", "Ca", "Ca", "Ca", "Ca", "Ca", "Ca", "Ca", "F", "F", "F", "F", "F", "F", "F", "F", "F", "F", "F", "F", "F", "F", "Ca", "Ca", "Ca", "Ca", "Ca", "Ca", "Ca", "F", "F", "F", "F", "F", "F", "F", "Be", "Be", "Be", "Be", "Be", "Be", "Be", "Be", "Be", "Be", "Be", "Be", "Be", "Be", "Be", "Be", "Be", "Be", "Be", "Be", "Be", "Be", "Be", "Be", "Be", "Be", "Be", "Be", "Be", "Be", "Be", "Be", "Be", "Be", "Be", "Be", "Be", "Be", "Be", "Be", "Be", "Be", "Be", "Be", "Be", "Be", "Be", "Be", "Be", "Be", "Be", "Be", "Be", "Be", "Be", "Be", "Be", "Be", "Be", "Be", "Be", "Be", "Be", "Be", "Be", "Be", "Be", "Be", "Be", "Be", "Be", "Be", "Be", "Be", "Be", "Be"], "positions_angstrom": [[-9.57, -1.105, 5.5], [-7.655, 2.212, 5.5], [-5.74, -1.105, 5.5], [-11.485, -4.422, 5.5], [-1.91, -1.105, 5.5], [-7.655, -4.422, 5.5], [-13.4, -1.105, 5.5], [-11.488, -2.213, 6.313], [-9.573, 1.104, 6.313], [-7.658, -2.213, 6.313], [-5.743, 1.104, 6.313], [-3.828, -2.213, 6.313], [-9.573, -5.53, 6.313], [-15.318, -2.213, 6.313], [-13.402, -3.317, 7.116], [-11.487, -0.0, 7.116], [-9.572, -3.317, 7.116], [-7.657, -0.0, 7.116], [-5.742, -3.317, 7.116], [-3.827, -0.0, 7.116], [-17.232, -3.317, 7.116], [-11.489, -2.211, 8.659], [-9.574, 1.105, 8.659], [-7.659, -2.211, 8.659], [-5.744, 1.105, 8.659], [-3.829, -2.211, 8.659], [-9.574, -5.528, 8.659], [-15.319, -2.211, 8.659], [-13.404, -3.317, 9.454], [-11.489, 0.0, 9.454], [-9.574, -3.317, 9.454], [-7.66, 0.0, 9.454], [-5.745, -3.317, 9.454], [-3.83, 0.0, 9.454], [0.0, 0.0, 9.454], [-9.574, -1.107, 10.344], [-7.702, 2.233, 10.286], [-5.719, -1.08, 10.309], [-11.481, -4.457, 10.307], [-1.948, -1.095, 10.307], [-7.617, -4.395, 10.288], [-13.404, -1.152, 10.284], [-13.403, -3.435, 11.84], [-11.617, 0.047, 11.86], [-9.556, -3.459, 11.866], [-7.553, 0.084, 11.864], [-5.641, -3.254, 11.846], [-3.828, 0.0, 12.037], [-9.681, 3.372, 11.842], [-9.575, -1.108, 12.632], [-7.747, 2.257, 12.597], [-5.795, -1.102, 12.631], [-11.467, -4.382, 12.628], [-1.895, -1.153, 12.63], [-7.576, -4.375, 12.602], [-13.404, -1.205, 12.598], [-11.47, -2.213, 13.23], [-9.587, 1.086, 13.231], [-7.671, -2.193, 13.229], [-5.701, 1.275, 13.746], [-3.994, -2.257, 13.745], [-9.439, -5.667, 13.765], [-15.32, -2.213, 13.238], [-12.161, -0.562, 15.941], [-9.978, 0.154, 15.906], [-7.776, 0.86, 15.942], [-14.931, -3.52, 15.928], [-12.688, -2.801, 15.903], [-10.444, -2.12, 15.909], [-8.246, -1.386, 15.904], [-6.022, -0.769, 15.964], [-3.819, -0.01, 15.963], [-13.206, -5.138, 15.334], [-11.028, -4.349, 15.963], [-8.732, -3.644, 15.944], [-6.531, -2.987, 15.906], [-4.249, -2.264, 15.331], [-11.622, 1.765, 15.965], [-17.109, -4.196, 15.909], [-9.298, -5.901, 15.349], [-7.035, -5.21, 15.928], [-14.361, -1.253, 15.928], [-13.085, -1.522, 17.74], [-10.87, -0.825, 17.733], [-8.653, -0.125, 17.734], [-15.808, -4.493, 17.741], [-13.59, -3.8, 17.716], [-11.386, -3.094, 17.726], [-9.154, -2.395, 17.734], [-6.934, -1.706, 17.725], [-4.719, -0.993, 17.743], [-6.423, 0.571, 17.687], [-11.876, -5.368, 17.741], [-9.67, -4.674, 17.685], [-7.445, -3.966, 17.741], [-5.219, -3.263, 17.717], [-12.588, 0.759, 17.689], [-10.36, 1.453, 17.727], [-2.51, -0.298, 17.732], [-7.955, -6.231, 17.715], [-15.305, -2.221, 17.707], [-12.182, -0.535, 19.525], [-9.965, 0.164, 19.525], [-7.748, 0.862, 19.525], [-14.904, -3.502, 19.525], [-12.686, -2.804, 19.525], [-10.469, -2.106, 19.525], [-8.252, -1.407, 19.525], [-6.034, -0.709, 19.525], [-3.817, -0.011, 19.525], [-13.19, -5.073, 19.525], [-10.973, -4.375, 19.525], [-8.756, -3.677, 19.525], [-6.538, -2.978, 19.525], [-4.321, -2.28, 19.525], [-11.678, 1.735, 19.525], [-17.121, -4.2, 19.525], [-9.26, -5.946, 19.525], [-7.042, -5.248, 19.525], [-14.4, -1.233, 19.525], [-13.089, -1.524, 21.31], [-10.872, -0.826, 21.31], [-8.655, -0.127, 21.31], [-15.811, -4.491, 21.31], [-13.593, -3.793, 21.31], [-11.376, -3.095, 21.31], [-9.159, -2.397, 21.31], [-6.942, -1.698, 21.31], [-4.724, -1.0, 21.31], [-6.438, 0.571, 21.31], [-11.88, -5.364, 21.31], [-9.663, -4.666, 21.31], [-7.446, -3.968, 21.31], [-5.228, -3.269, 21.31], [-12.586, 0.746, 21.31], [-10.368, 1.444, 21.31], [-2.507, -0.302, 21.31], [-7.949, -6.237, 21.31], [-15.307, -2.222, 21.31]]}, "structure_relaxed_by_DFT": {"cell_angstrom": [[-9.574, 3.317, 0.0], [-7.66, -6.633, 0.0], [0.0, 0.0, 26.81]], "elements": ["F", "F", "F", "F", "F", "F", "F", "Ca", "Ca", "Ca", "Ca", "Ca", "Ca", "Ca", "F", "F", "F", "F", "F", "F", "F", "F", "F", "F", "F", "F", "F", "F", "Ca", "Ca", "Ca", "Ca", "Ca", "Ca", "Ca", "F", "F", "F", "F", "F", "F", "F", "F", "F", "F", "F", "F", "F", "F", "Ca", "Ca", "Ca", "Ca", "Ca", "Ca", "Ca", "F", "F", "F", "F", "F", "F", "F", "Be", "Be", "Be", "Be", "Be", "Be", "Be", "Be", "Be", "Be", "Be", "Be", "Be", "Be", "Be", "Be", "Be", "Be", "Be", "Be", "Be", "Be", "Be", "Be", "Be", "Be", "Be", "Be", "Be", "Be", "Be", "Be", "Be", "Be", "Be", "Be", "Be", "Be", "Be", "Be", "Be", "Be", "Be", "Be", "Be", "Be", "Be", "Be", "Be", "Be", "Be", "Be", "Be", "Be", "Be", "Be", "Be", "Be", "Be", "Be", "Be", "Be", "Be", "Be", "Be", "Be", "Be", "Be", "Be", "Be", "Be", "Be", "Be", "Be", "Be", "Be"], "positions_angstrom": [[-9.57, -1.105, 5.5], [-7.655, 2.212, 5.5], [-5.74, -1.105, 5.5], [-11.485, -4.422, 5.5], [-1.91, -1.105, 5.5], [-7.655, -4.422, 5.5], [-13.4, -1.105, 5.5], [-11.488, -2.213, 6.313], [-9.573, 1.104, 6.313], [-7.658, -2.213, 6.313], [-5.743, 1.104, 6.313], [-3.828, -2.213, 6.313], [-9.573, -5.53, 6.313], [-15.318, -2.213, 6.313], [-13.402, -3.317, 7.116], [-11.487, -0.0, 7.116], [-9.572, -3.317, 7.116], [-7.657, -0.0, 7.116], [-5.742, -3.317, 7.116], [-3.827, -0.0, 7.116], [-17.232, -3.317, 7.116], [-11.489, -2.211, 8.659], [-9.574, 1.105, 8.659], [-7.659, -2.211, 8.659], [-5.744, 1.105, 8.659], [-3.829, -2.211, 8.659], [-9.574, -5.528, 8.659], [-15.319, -2.211, 8.659], [-13.404, -3.317, 9.454], [-11.489, 0.0, 9.454], [-9.574, -3.317, 9.454], [-7.66, 0.0, 9.454], [-5.745, -3.317, 9.454], [-3.83, 0.0, 9.454], [0.0, 0.0, 9.454], [-9.574, -1.106, 10.303], [-7.7, 2.235, 10.236], [-5.722, -1.087, 10.251], [-11.484, -4.451, 10.25], [-1.943, -1.098, 10.25], [-7.617, -4.4, 10.236], [-13.406, -1.155, 10.236], [-13.399, -3.449, 11.776], [-11.646, 0.062, 11.788], [-9.554, -3.489, 11.788], [-7.521, 0.1, 11.79], [-5.634, -3.25, 11.775], [-3.828, -0.002, 11.931], [-9.688, 3.372, 11.773], [-9.575, -1.11, 12.603], [-7.736, 2.253, 12.574], [-5.788, -1.102, 12.601], [-11.46, -4.39, 12.598], [-1.898, -1.153, 12.598], [-7.582, -4.383, 12.573], [-13.406, -1.198, 12.573], [-11.461, -2.216, 13.082], [-9.59, 1.075, 13.082], [-7.675, -2.191, 13.08], [-5.682, 1.283, 13.68], [-4.013, -2.26, 13.676], [-9.433, -5.674, 13.676], [-15.32, -2.215, 13.109], [-12.164, -0.564, 15.932], [-9.979, 0.151, 15.897], [-7.783, 0.864, 15.933], [-14.939, -3.527, 15.916], [-12.693, -2.798, 15.893], [-10.448, -2.113, 15.898], [-8.253, -1.387, 15.896], [-6.028, -0.775, 15.948], [-3.816, -0.009, 15.953], [-13.216, -5.151, 15.296], [-11.033, -4.346, 15.948], [-8.734, -3.646, 15.933], [-6.537, -2.988, 15.894], [-4.24, -2.262, 15.293], [-11.622, 1.774, 15.947], [-17.111, -4.194, 15.893], [-9.313, -5.883, 15.289], [-7.046, -5.202, 15.915], [-14.356, -1.251, 15.916], [-13.089, -1.519, 17.732], [-10.87, -0.826, 17.726], [-8.655, -0.127, 17.726], [-15.806, -4.492, 17.733], [-13.592, -3.801, 17.696], [-11.386, -3.089, 17.711], [-9.158, -2.395, 17.726], [-6.94, -1.709, 17.711], [-4.721, -0.995, 17.717], [-6.424, 0.567, 17.666], [-11.877, -5.367, 17.717], [-9.674, -4.674, 17.666], [-7.448, -3.97, 17.733], [-5.22, -3.264, 17.696], [-12.586, 0.76, 17.668], [-10.358, 1.451, 17.71], [-2.511, -0.301, 17.719], [-7.956, -6.232, 17.696], [-15.306, -2.221, 17.686], [-12.182, -0.534, 19.514], [-9.965, 0.164, 19.514], [-7.747, 0.862, 19.514], [-14.903, -3.502, 19.514], [-12.686, -2.803, 19.514], [-10.468, -2.105, 19.514], [-8.251, -1.407, 19.514], [-6.034, -0.709, 19.514], [-3.817, -0.01, 19.514], [-13.19, -5.073, 19.514], [-10.972, -4.374, 19.514], [-8.755, -3.676, 19.514], [-6.538, -2.978, 19.514], [-4.321, -2.28, 19.514], [-11.678, 1.735, 19.514], [-17.12, -4.2, 19.514], [-9.259, -5.946, 19.514], [-7.042, -5.247, 19.514], [-14.399, -1.232, 19.514], [-13.089, -1.523, 21.299], [-10.872, -0.825, 21.299], [-8.654, -0.127, 21.299], [-15.81, -4.491, 21.299], [-13.593, -3.792, 21.299], [-11.376, -3.094, 21.299], [-9.158, -2.396, 21.299], [-6.941, -1.698, 21.299], [-4.724, -1.0, 21.299], [-6.437, 0.572, 21.299], [-11.88, -5.364, 21.299], [-9.662, -4.665, 21.299], [-7.445, -3.967, 21.299], [-5.228, -3.269, 21.299], [-12.585, 0.746, 21.299], [-10.368, 1.444, 21.299], [-2.507, -0.301, 21.299], [-7.949, -6.236, 21.299], [-15.306, -2.221, 21.299]]}, "notes_on_the_results": {"warnings": ["The ceramic's top, from which the height is taken, is at its highest F, and 0.29 Å above the bare face's. Of the atoms in its outer 1 Å, 3 of 7 F have risen by 0.30 to 0.31 Å and 4 of 7 F have sunk by 0.28 to 0.30 Å. The rest have kept their heights within 0.1 Å."]}, "run_times": ["search of a film's placings with PET-MAD (139 atoms): 122 s on 16 vCPUs (AMD EPYC).", "r²SCAN+rVV10 relaxation of a slab, 5 runs (63 to 139 atoms): 55 to 254 s each on 16 vCPUs (AMD EPYC, Intel Xeon).", "r²SCAN+rVV10 levels of a slab (139 atoms): 51 s on 16 vCPUs (AMD EPYC)."]}